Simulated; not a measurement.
{"formula": "Ti4Co5Zn", "space_group": "P4/mmm", "property": "orbital make-up of the electronic states", "method": {"name": "r²SCAN, with Löwdin's projections of the states", "program": "our DFT code", "known_error": "In our tests on 61 crystals, our DFT code and VASP agreed within 0.05 eV on a centre and 1 point on a share nine times in ten, but another choice of orbitals often changes a share by 10 to 60% of itself, and typically moves a centre by 0.1 eV, or by 0.3 for an early metal's d and 0.7 for a metal's p."}, "notes": ["Our DFT code projects the states on free atoms' orbitals, made orthogonal by Löwdin's method, and our own script averages over energy, so counts and shares are approximate.", "A shell's centre is the mean energy of the middle 80% of its filled states, over all its element's atoms, and its marks are the means around their 10% and 90% points. Its count includes its share of the bonds, so a formally empty shell has one too.", "In our tests against measurement (in arXiv:1505.05245 and arXiv:2007.11150), r²SCAN put the d states of Zn and Cd 1.6 to 3.2 eV too high.", "Energies are from the Fermi level, and states are counted down to −12 eV, or −17 for Ti 3d and Zn 3d. A shell may have gaps between its marks, so its centre is a mean and needn't be a level. Weight in a distant band can pull a mark far out, and the centre too.", "Densities of states are of both spins, and are converged to about 5%, except beside narrow peaks and in dips. Those at the Fermi level are averaged over about 0.1 eV, so beside a steep edge they take in its tail.", "The rest of the states lies in shells that aren't named, such as most elements' outer s, or in no orbital, as between the atoms. Most metals' empty p shells aren't projected on, so their neighbours' counts and shares take in part of that weight.", "The remaining notes are on the crystal's structure and ground state.", "r²SCAN puts the magnetic metals Cr, Fe and Co too low in energy beside many of their compounds, so one that has been made can seem unstable, most of all where that element is among its competing phases.", "r²SCAN can give a metal moments that are too large, or that the real one lacks, and can choose the wrong order."], "values": {"filled_shells": {"Ti 3d": {"electrons_per_atom": 3.0, "centre_eV": -2.42, "lower_mark_eV": -4.2, "upper_mark_eV": -0.7}, "Co 3d": {"electrons_per_atom": 7.8, "centre_eV": -2.5, "lower_mark_eV": -3.9, "upper_mark_eV": -1.2}, "Zn 3d": {"electrons_per_atom": 9.9, "centre_eV": -7.4, "lower_mark_eV": -7.7, "upper_mark_eV": -6.9}}, "states_at_the_fermi_level_per_eV_per_atom": 0.48, "mean_states_per_eV_per_atom_in_ranges_from_the_fermi_level": {"−1.5 to 0 eV": 0.74, "−0.3 to 0 eV": 0.36, "0 to 0.3 eV": 0.62, "0 to 1.5 eV": 1.18}, "shares_at_the_fermi_level_percent": {"Ti 3d": 53, "Co 3d": 26, "the rest": 21}, "states_at_the_fermi_level_per_eV_per_atom_of_its_element": {"Ti 3d": 0.64, "Co 3d": 0.25, "Zn 3d": 0.015}}, "structure": {"cell": {"a": 2.984, "c": 14.561}, "sites": [["Ti", "2g", 0, 0, 0.103], ["Ti", "2g", 0, 0, 0.3091], ["Co", "1c", 0.5, 0.5, 0], ["Co", "2h", 0.5, 0.5, 0.2052], ["Co", "2h", 0.5, 0.5, 0.4026], ["Zn", "1b", 0, 0, 0.5]], "relaxed_in": "r²SCAN", "starting_structure": "a calculated one from the Alexandria database"}, "ground_state": {"method": "r²SCAN", "program": "our DFT code", "energy_above_hull_meV_per_atom": 20, "magnetic_order": "antiferromagnetic"}, "notes_on_the_results": {"notes": ["Within 1.5 eV of the Fermi level the density of states, per eV and atom and averaged over about 0.1 eV, is highest (2.31) at +1.15 eV. Within 1.5 eV of the Fermi level it is lowest (0.32) at −0.25 eV."]}, "run_times": {"this_property": ["Our DFT code, r²SCAN single point with density of states (20 atoms, 432 k-points, 1,452-point k-mesh for the density of states, spin-polarised): 79 s on 16 vCPUs (AMD EPYC)."]}}